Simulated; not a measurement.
{"formula": "YMg14Nb", "space_group": "Amm2", "property": "electric field gradients and quadrupole couplings", "method": {"name": "r²SCAN", "program": "dft", "known_error": "In our tests on 74 crystals, none a known magnet or with a U, 83 quadrupole couplings lay typically 10% from the measured ones, but small ones can be far off, and in four salts with nearly degenerate d orbitals Fe's Mössbauer splittings were mostly 1.6 to 3 times too large."}, "notes": ["The gradients are for atoms at rest. Vzz is the tensor's principal value of largest size. A coupling is the size of eQVzz/h, for the isotope's tabulated quadrupole moment Q (Stone, IAEA, INDC(NDS)-0833, 2021). A site's number counts its element's sites in the structure's order.", "The gradients are those of the magnetic state, whose order, uneven filling of the orbitals or slight distortion can give a site a gradient or an asymmetry that the structure's symmetry forbids. Where it makes a site's atoms differ, the largest is given. An NQR line leaves out the hyperfine field of that order, which would split it.", "The remaining notes are on the crystal's structure and ground state.", "A non-collinear magnetic order, of which none was calculated, may be lower.", "r²SCAN can give a metal moments that are too large, or that the real one lacks, and can choose the wrong order."], "caution": "Some of these results are doubtful; see the notes after them.", "values": {"sites": {"Y": {"Vzz_1e21_V_per_m2": 2.69, "asymmetry": 0.66}, "Mg1": {"Vzz_1e21_V_per_m2": -0.25, "asymmetry": 0.03, "isotope": "25Mg", "quadrupole_coupling_size_MHz": 1.21, "highest_NQR_line_MHz": 0.362}, "Mg2": {"Vzz_1e21_V_per_m2": -0.29, "asymmetry": 0.61, "isotope": "25Mg", "quadrupole_coupling_size_MHz": 1.4, "highest_NQR_line_MHz": 0.395}, "Mg3": {"Vzz_1e21_V_per_m2": -0.76, "asymmetry": 0.08, "isotope": "25Mg", "quadrupole_coupling_size_MHz": 3.68, "highest_NQR_line_MHz": 1.1}, "Mg4": {"Vzz_1e21_V_per_m2": -0.37, "asymmetry": 0.2, "isotope": "25Mg", "quadrupole_coupling_size_MHz": 1.79, "highest_NQR_line_MHz": 0.534}, "Mg5": {"Vzz_1e21_V_per_m2": -1.64, "asymmetry": 0.51, "isotope": "25Mg", "quadrupole_coupling_size_MHz": 7.9, "highest_NQR_line_MHz": 2.26}, "Mg6": {"Vzz_1e21_V_per_m2": -0.36, "asymmetry": 0.82, "isotope": "25Mg", "quadrupole_coupling_size_MHz": 1.72, "highest_NQR_line_MHz": 0.468}, "Mg7": {"Vzz_1e21_V_per_m2": -0.72, "asymmetry": 0.76, "isotope": "25Mg", "quadrupole_coupling_size_MHz": 3.46, "highest_NQR_line_MHz": 0.952}, "Nb": {"Vzz_1e21_V_per_m2": 3.3, "asymmetry": 0.3, "Vzz_axis": "along b (towards a neighbouring Y)", "isotope": "93Nb", "quadrupole_coupling_size_MHz": 25.6, "highest_NQR_line_MHz": 4.23}}}, "structure": {"cell": {"a": 10.314, "b": 6.307, "c": 11.295}, "sites": [["Y", "2a", 0, 0, 0], ["Mg", "2b", 0.5, 0, 0.0045], ["Mg", "2b", 0.5, 0, 0.5019], ["Mg", "4c", 0.2389, 0, 0.3444], ["Mg", "4c", 0.2577, 0, 0.8394], ["Mg", "4d", 0, 0.2449, 0.7482], ["Mg", "4e", 0.5, 0.2473, 0.2535], ["Mg", "8f", 0.2513, 0.2442, 0.5895], ["Nb", "2a", 0, 0, 0.5035]], "relaxed_in": "r²SCAN", "starting_structure": "a calculated one from the Alexandria database"}, "ground_state": {"method": "r²SCAN", "program": "dft", "energy_above_hull_meV_per_atom": 98, "magnetic_order": "antiferromagnetic"}, "notes_on_the_results": {"notes": ["By Löwdin's projections, Nb's d orbitals hold 4.94 electrons, and dxy + dx²−y² − (dxz + dyz)/2 − dz² is +0.08, with z along the axis of Vzz. These counts move charge from anions to cations, so they compare only between sites with like neighbours, and to about 0.03 electron. A positive imbalance makes Vzz more positive, but uneven p orbitals, which aren't counted, often outweigh it.", "At Y, Mg1, Mg2, Mg3, Mg4, Mg5, Mg6 and Mg7, a coarser mesh of k-points may change the gradient by up to a quarter, or by 0.04 × 10²¹ V/m² where it is small.", "Where the asymmetry is near 1, Vzz's sign and axis say little.", "The remaining notes are on the crystal's structure and ground state.", "Learned potentials relaxed some other structures of this formula and put them higher, and DFT didn't calculate them, so one may still be lower."]}, "run_times": {"this_property": ["r²SCAN single point with electric field gradients, 2 runs (32 atoms, spin-polarised): 59 s (80 k-points) and 2.5 min (135 k-points) on 16 vCPUs (AMD EPYC).", "r²SCAN single point (32 atoms, 288 k-points, spin-polarised): 7.1 min on 16 vCPUs (Intel Xeon).", "Together these used 2.8 vCPU-hours."]}}